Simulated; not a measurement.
{"formula": "SrCu3Ga", "space_group": "Imma", "property": "electric field gradients and quadrupole couplings", "method": {"name": "r²SCAN", "program": "dft", "known_error": "In our tests on 74 crystals, 83 quadrupole couplings of various elements lay typically 10% from the measured ones, and within 25% four times in five, though small ones can be far off."}, "notes": ["The gradients are for atoms at rest. Vzz is the tensor's principal value of largest size. A coupling is the size of eQVzz/h, for the isotope's tabulated quadrupole moment Q (Stone, IAEA, INDC(NDS)-0833, 2021). A site's number counts its element's sites in the structure's order."], "caution": "Some of these results are doubtful; see the notes after them.", "values": {"sites": {"Sr": {"Vzz_1e21_V_per_m2": -3.0, "asymmetry": 0.71, "isotope": "87Sr", "quadrupole_coupling_size_MHz": 22.1, "highest_NQR_line_MHz": 3.53}, "Cu1": {"Vzz_1e21_V_per_m2": -3.97, "asymmetry": 0.5, "Vzz_axis": "along b", "isotope": "63Cu", "quadrupole_coupling_size_MHz": 21.1, "highest_NQR_line_MHz": 11.0}, "Cu2": {"Vzz_1e21_V_per_m2": -3.19, "asymmetry": 0.12, "Vzz_axis": "at 26° to its shortest bond (to Ga)", "isotope": "63Cu", "quadrupole_coupling_size_MHz": 17.0, "highest_NQR_line_MHz": 8.51}, "Ga": {"Vzz_1e21_V_per_m2": 6.28, "asymmetry": 0.53, "isotope": "69Ga", "quadrupole_coupling_size_MHz": 26.0, "highest_NQR_line_MHz": 13.6}}}, "structure": {"cell": {"a": 5.2, "b": 8.992, "c": 8.097}, "sites": [["Sr", "4e", 0, 0.25, 0.4409], ["Cu", "4e", 0, 0.25, 0.8438], ["Cu", "8g", 0.25, 0.5367, 0.25], ["Ga", "4a", 0, 0, 0]], "relaxed_in": "r²SCAN", "starting_structure": "a calculated one from the Alexandria database"}, "ground_state": {"method": "r²SCAN", "program": "dft", "energy_above_hull_meV_per_atom": 68, "magnetic_order": "none"}, "notes_on_the_results": {"notes": ["By Löwdin's projections, Cu1's d orbitals hold 9.77 electrons, and dxy + dx²−y² − (dxz + dyz)/2 − dz² is +0.04, with z along the axis of Vzz; Cu2's d orbitals hold 9.76 electrons, and dxy + dx²−y² − (dxz + dyz)/2 − dz² is +0.05, with z along the axis of Vzz. These counts move charge from anions to cations, so they compare only between sites with like neighbours, and to about 0.03 electron. A positive imbalance makes Vzz more positive, but uneven p orbitals, which aren't counted, often outweigh it.", "At Sr and Ga, a coarser mesh of k-points may change the gradient by up to a quarter, or by 0.04 × 10²¹ V/m² where it is small."]}, "run_times": {"this_property": ["r²SCAN single point with electric field gradients, 2 runs (10 atoms): 33 s (1,008 k-points) and 45 s (2,304 k-points) on 16 vCPUs (Intel Xeon).", "r²SCAN single point (10 atoms, 500 k-points): 51 s on 4 vCPUs (Intel Xeon).", "Together these used 24 vCPU-minutes."]}}